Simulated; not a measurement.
{"formula": "ScMnGe2", "space_group": "Pbam", "property": "magnetic ground state among collinear orders", "method": {"name": "r²SCAN", "program": "dft", "known_error": "On metals of V to Ni other than oxides and halides in our tests, it told rightly whether a magnet has a net moment or is an antiferromagnet in 82 of 96, made strong magnets' net moments 14% too large on average, and gave moments to 13 of 22 that have no magnetic order. Its competing phases and elements may have used any of our builds. Put on one zero, their energies agreed within 0.13 meV per atom in nine of ten, but about one magnetic run in fifty ended in another state."}, "notes": ["The moments are spins alone, and a site's is that within a sphere whose radius is about 0.4 of its atom's shortest bond.", "A label such as Mn1 counts that element's sites, in the structure's order.", "Plain r²SCAN's moments in the antiferromagnetic metals that we tested were about right where the measured ones are large, but 1 to 2 μB too high where those are about 2 μB or less. Plain r²SCAN also gives moments, small or large, to many metals that have no magnetic order."], "caution": "Some of these results are doubtful; see the notes after them.", "structure": {"cell": {"a": 9.522, "b": 10.522, "c": 7.998}, "sites": [["Sc", "4g", 0.1644, 0.1797, 0], ["Sc", "8i", 0.1727, 0.4517, 0.2461], ["Mn", "4e", 0, 0, 0.2454], ["Mn", "8i", 0.0854, 0.7464, 0.2524], ["Ge", "4g", 0.0398, 0.6153, 0], ["Ge", "4g", 0.1346, 0.8965, 0], ["Ge", "4h", 0.0384, 0.6115, 0.5], ["Ge", "4h", 0.124, 0.9025, 0.5], ["Ge", "8i", 0.1648, 0.1799, 0.3445]], "relaxed_in": "r²SCAN", "starting_structure": "a calculated one from the Materials Project"}, "values": {"magnetic_order": "antiferromagnetic", "kind_of_order_is_decided_in_this_method": true, "net_moment_μB_per_formula_unit": 0.0, "site_moments_μB": {"Mn1": [3.22, -3.22], "Mn2": [3.23, -3.23], "Ge3": [0.06, -0.06], "Ge4": [0.13, -0.13], "Ge5": [0.03, -0.03]}, "list_of_orders": [{"order": "the ground state's order (spins opposed in none of the Mn1–Mn2 pairs at 2.77 Å, all of the Mn1–Mn1 pairs at 3.91 Å, all of the Mn1–Mn2 pairs at 4.75 Å and none of the Mn2–Mn2 pairs at 5.52 Å)", "energy_meV_per_magnetic_atom": -22}, {"order": "parallel spins", "energy_meV_per_magnetic_atom": 0}, {"order": "spins opposed in none of the Mn1–Mn2 pairs at 2.77 Å, none of the Mn1–Mn1 pairs at 3.91 Å, half of the Mn1–Mn2 pairs at 4.75 Å and none of the Mn2–Mn2 pairs at 5.52 Å", "energy_meV_per_magnetic_atom": 3.8}, {"order": "spins opposed in all of the Mn1–Mn2 pairs at 2.77 Å, all of the Mn1–Mn1 pairs at 3.91 Å, all of the Mn1–Mn2 pairs at 4.75 Å and none of the Mn2–Mn2 pairs at 5.52 Å", "energy_meV_per_magnetic_atom": 82}]}, "ground_state": {"method": "r²SCAN", "program": "dft", "energy_above_hull_meV_per_atom": 0}, "notes_on_the_results": {"notes": ["By their coarse meshes of k-points, the list's energies can be several meV off.", "Spins are parallel out to 2.79 Å, and opposed in all of the Mn1–Mn1 pairs at 3.93 Å and in none of the Mn2–Mn2 pairs at 3.96 Å.", "This is the lowest state found from 22 collinear starts. The list's distances and energies, per Mn, are from rougher runs with fewer k-points, on the structure relaxed from parallel spins. With the two compared states relaxed and with the full k-points, this state lies 32 meV per Mn below parallel spins. The list leaves out further states, from +10.4 up."]}}